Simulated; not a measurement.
{"formula": "Mn5Sn(PO4)6", "space_group": "P1", "property": "magnetic ground state among collinear orders", "method": {"name": "r²SCAN+U (U = 1.7 eV on Mn)", "program": "dft", "known_error": "On oxides and halides with a U in our tests, it told rightly whether a magnet has a net moment or is an antiferromagnet in 158 of 184, missed measured ordered moments by 0.3 μB on average, and gave an order to 10 of 11 that really have none. Its competing phases and elements may have used any of our builds. Put on one zero, their energies agreed within 0.13 meV per atom in nine of ten, but about one magnetic run in fifty ended in another state."}, "notes": ["The moments are spins alone, and a site's is that within a sphere whose radius is about 0.4 of its atom's shortest bond.", "A label such as Mn5 counts that element's sites, in the structure's order.", "The values with spin–orbit coupling rest on a further run, with no atom moved and the spins started along c. All the others leave it out.", "In our tests on oxides of divalent Mn or Ni, the gap in r²SCAN with a U was mostly too narrow, by up to 1.8 eV.", "With a U, an order of the d orbitals can distort a crystal far more than it really does."], "caution": "Some of these results are doubtful; see the notes after them.", "structure": {"cell": {"a": 8.506, "b": 8.508, "c": 8.564, "alpha": 61.09, "beta": 60.25, "gamma": 60.05}, "sites": [["Mn", "1a", 0, 0, 0], ["Mn", "1a", 0.1367, 0.5736, 0.1392], ["Mn", "1a", 0.2854, 0.1375, 0.2853], ["Mn", "1a", 0.4891, 0.5041, 0.4982], ["Mn", "1a", 0.6387, 0.0837, 0.6319], ["Sn", "1a", 0.7823, 0.6393, 0.7855], ["P", "1a", 0.1011, 0.8254, 0.6783], ["P", "1a", 0.1887, 0.3184, 0.5901], ["P", "1a", 0.3871, 0.8255, 0.0981], ["P", "1a", 0.5993, 0.3037, 0.9029], ["P", "1a", 0.6739, 0.8138, 0.3949], ["P", "1a", 0.8942, 0.3163, 0.1878], ["O", "1a", 0.0262, 0.5073, 0.6133], ["O", "1a", 0.0637, 0.3254, 0.2052], ["O", "1a", 0.0855, 0.8138, 0.8706], ["O", "1a", 0.1413, 0.0029, 0.5155], ["O", "1a", 0.1556, 0.1445, 0.7494], ["O", "1a", 0.2062, 0.3259, 0.3965], ["O", "1a", 0.2188, 0.815, 0.0813], ["O", "1a", 0.2477, 0.6377, 0.6462], ["O", "1a", 0.3278, 0.0082, 0.1378], ["O", "1a", 0.383, 0.3171, 0.5645], ["O", "1a", 0.4015, 0.3203, 0.0693], ["O", "1a", 0.4553, 0.6434, 0.2418], ["O", "1a", 0.5178, 0.0002, 0.3301], ["O", "1a", 0.5476, 0.8465, 0.899], ["O", "1a", 0.5818, 0.2871, 0.7439], ["O", "1a", 0.6195, 0.6384, 0.4772], ["O", "1a", 0.6221, 0.4933, 0.8497], ["O", "1a", 0.6909, 0.8399, 0.5541], ["O", "1a", 0.729, 0.3158, 0.3784], ["O", "1a", 0.7619, 0.1311, 0.9626], ["O", "1a", 0.849, 0.4984, 0.0243], ["O", "1a", 0.8685, 0.7839, 0.2372], ["O", "1a", 0.9001, 0.8455, 0.6961], ["O", "1a", 0.9447, 0.1353, 0.1551]], "relaxed_in": "r²SCAN+U (U = 1.7 eV on Mn)", "starting_structure": "a calculated one from the Materials Project"}, "values": {"magnetic_order": "ferrimagnetic", "kind_of_order_is_decided_in_this_method": true, "net_moment_μB_per_formula_unit": 5.0, "magnetisation_T": 0.13, "site_moments_μB": {"Mn5": 4.24, "Mn4": -3.27, "Mn3": 2.58, "Mn2": 4.27, "Mn1": -3.3, "O12": -0.03, "O5": -0.03, "O10": 0.03, "O7": 0.03}, "with_spin_orbit": {"sizes_of_spin_moments_μB": {"Mn": {"from": 2.58, "to": 4.27}}, "net_spin_moment_μB_per_formula_unit": 5.0}, "without_it_on_the_same_k_points": {"sizes_of_spin_moments_μB": {"Mn": {"from": 2.58, "to": 4.27}}, "net_spin_moment_μB_per_formula_unit": 5.0}, "list_of_orders": [{"order": "the ground state's order (spins opposed in all of the Mn4–Mn5 pairs at 2.96 Å, all of the Mn1–Mn2 pairs at 3.00 Å and all of the Mn3–Mn4 pairs at 4.43 Å)", "energy_meV_per_magnetic_atom": -3.9}, {"order": "spins opposed in none of the Mn4–Mn5 pairs at 2.96 Å, all of the Mn1–Mn2 pairs at 3.00 Å and all of the Mn3–Mn4 pairs at 4.43 Å", "energy_meV_per_magnetic_atom": -2.2}, {"order": "spins opposed in all of the Mn4–Mn5 pairs at 2.96 Å, none of the Mn1–Mn2 pairs at 3.00 Å and all of the Mn3–Mn4 pairs at 4.43 Å", "energy_meV_per_magnetic_atom": -0.6}, {"order": "parallel spins", "energy_meV_per_magnetic_atom": 0}]}, "ground_state": {"method": "r²SCAN+U", "program": "dft", "energy_above_hull_meV_per_atom": 42}, "notes_on_the_results": {"notes": ["By their coarse meshes of k-points, the list's energies can be several meV off.", "The crystal's relaxation began in space group R3 with 36 atoms in the primitive cell, and didn't keep that symmetry.", "Spins are opposed in all of the Mn4–Mn5 pairs at 2.94 Å and in all of the Mn1–Mn2 pairs at 2.99 Å.", "This is the lowest state found from 40 collinear starts. The list's distances and energies, per Mn, are from rougher runs with fewer k-points, on the structure relaxed from parallel spins. With the two compared states relaxed and with the full k-points, this state lies 4.3 meV per Mn below parallel spins. The list leaves out further states, from 0.0 up.", "The electrons with a U may settle in several states, and this is the lowest that a search found in this cell. The orbitals with a U have less symmetry than the starting structure, and the atoms were free to follow."]}}